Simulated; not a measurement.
{"formula": "SrYAgTe3", "space_group": "Cmcm", "property": "orbital make-up of the electronic states", "method": {"name": "r²SCAN+rVV10, with Löwdin's projections of the states", "program": "our DFT code", "known_error": "In our tests on 61 crystals, our DFT code and VASP agreed within 0.05 eV on a centre and 1 point on a share nine times in ten, but another choice of orbitals often changes a share by 10 to 60% of itself, and typically moves a centre by 0.1 eV, or by 0.3 for an early metal's d and 0.7 for a metal's p."}, "notes": ["Our DFT code projects the states on free atoms' orbitals, made orthogonal by Löwdin's method, and our own script averages over energy, so counts and shares are approximate.", "A shell's centre is the mean energy of the middle 80% of its filled states, over all its element's atoms, and its marks are the means around their 10% and 90% points. Its count includes its share of the bonds, so a formally empty shell has one too.", "Energies are from the valence-band top, and states are counted down to −12 eV, or −17 for Y 4d, Te 5s and Te 5p. A shell may have gaps between its marks, so its centre is a mean and needn't be a level. Weight in a distant band can pull a mark far out, and the centre too.", "The shares of the highest filled and the lowest empty state are means over any states that are degenerate with them. Those within 0.3 eV can differ, since a flatter band nearby can outweigh that state.", "The rest of the states lies in shells that aren't named, such as most elements' outer s, or in no orbital, as between the atoms. Most metals' empty p shells aren't projected on, so their neighbours' counts and shares take in part of that weight.", "The empty d shell of Sr is projected on for the shares, and not for the counts.", "The d shells of Sr and Y are wide enough to take in part of the neighbours' states, so their weight in the filled states can be too high.", "These states are calculated without spin–orbit coupling, which would split Te 5p.", "The remaining notes are on the crystal's structure and ground state.", "r²SCAN+rVV10 puts Cu's and Ag's filled d levels too high, so such a compound's gap is typically 0.6 to 1.1 eV too narrow, and can close.", "With spin–orbit coupling a gap in r²SCAN+rVV10 is usually too narrow, so it needn't be nearer the real one than the gap without."], "caution": "The crystal's structure or ground state is in some doubt; see the notes after the results.", "values": {"filled_shells": {"Ag 4d": {"electrons_per_atom": 9.9, "centre_eV": -4.47, "lower_mark_eV": -4.9, "upper_mark_eV": -2.6}, "Y 4d": {"electrons_per_atom": 1.9, "centre_eV": null, "lower_mark_eV": null, "upper_mark_eV": -1.2}, "Te 5s": {"electrons_per_atom": 1.8, "centre_eV": -10.91, "lower_mark_eV": -11.3, "upper_mark_eV": -9.0}, "Te 5p": {"electrons_per_atom": 4.9, "centre_eV": -2.36, "lower_mark_eV": -4.4, "upper_mark_eV": -0.9}}, "shares_within_0.3_eV_of_the_valence_band_top_percent": {"Te 5p": 83, "Ag 4d": 9, "Y 4d": 3, "Sr 4d": 2, "the rest": 2}, "shares_within_0.3_eV_of_the_conduction_band_bottom_percent": {"Y 4d": 63, "Sr 4d": 21, "Te 5p": 7, "Ag 4d": 2, "Te 5s": 1, "the rest": 7}, "shares_of_the_highest_filled_state_percent": {"Te 5p": 89, "Ag 4d": 9, "Sr 4d": 1, "the rest": 1}, "shares_of_the_lowest_empty_state_percent": {"Y 4d": 63, "Sr 4d": 22, "Te 5p": 5, "Ag 4d": 2, "Te 5s": 1, "the rest": 7}}, "structure": {"cell": {"a": 4.409, "b": 14.651, "c": 11.358}, "sites": [["Ag", "4c", 0, 0.4717, 0.25], ["Sr", "4c", 0, 0.7599, 0.25], ["Y", "4a", 0, 0, 0], ["Te", "4c", 0, 0.0892, 0.25], ["Te", "8f", 0, 0.3571, 0.0556]], "relaxed_in": "r²SCAN+rVV10", "starting_structure": "a calculated one, made by putting other elements into a structure from the Materials Project or the Crystallography Open Database and relaxing it with the learned potential PET-OMat"}, "ground_state": {"method": "r²SCAN+rVV10", "program": "our DFT code", "energy_above_hull_meV_per_atom": 11, "magnetic_order": "none"}, "notes_on_the_results": {"notes": ["Part of Y 4d lies far down, among the s bands, which pull its lower mark down to −9.0 eV, and can pull its centre too, which comes out at −2.90 eV, so neither is given as a value.", "The remaining notes are on the crystal's structure and ground state.", "The crystal lies 11 meV per atom above another structure of this formula, one from OQMD in space group Pnma."]}, "run_times": {"this_property": ["Our DFT code, r²SCAN+rVV10 single point with density of states, 2 runs (12 atoms, 108 k-points, 845-point k-mesh for the density of states): 39 to 42 s each on 16 vCPUs (AMD EPYC).", "Of these, the runs added for the analysis of the shells (methods run: r²SCAN+rVV10) used 11 vCPU-minutes.", "Of these, the runs added for the analysis of the band edges (methods run: r²SCAN+rVV10) used 10 vCPU-minutes.", "A calculation may also rest on runs that weren't added for it."]}}